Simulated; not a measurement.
{"formula": "BaSnP2", "space_group": "I-42d", "property": "refractive index and optical absorption", "method": {"name": "r²SCAN+rVV10 by independent particles, moved to HSE06's gap, without excitons, local fields, phonons or spin–orbit coupling", "program": "dft", "known_error": "In our tests on 54 crystals with direct gaps over 1.2 eV, it missed the refractive index measured below the gap by 3% on average, while Abbe numbers were about a quarter too high, and absorption near the edge was often only half the measured."}, "notes": ["The onsets share the error of HSE06's gap. In our tests on 150 semiconductors to which it gave 1 to 4 eV, HSE06 missed the measured gap by 0.3 eV on average, and was up to about 1 eV too narrow in ionic ones."], "caution": "Some of these results are doubtful; see the notes after them.", "structure": {"cell": {"a": 7.451, "c": 8.282}, "sites": [["Ba", "4a", 0, 0, 0], ["Sn", "4b", 0, 0, 0.5], ["P", "8d", 0.3235, 0.25, 0.125]], "relaxed_in": "r²SCAN+rVV10", "starting_structure": "a calculated one from the Alexandria database"}, "values": {"refractive_index_at_long_wavelengths": 3.03, "electronic_permittivity": 9.21, "refractive_index_at_589_nm": 3.6, "refractive_index_at_589_nm_by_polarisation": {"across c": 3.76, "along c": 3.26}, "birefringence_at_long_wavelengths": 0.388, "birefringence_at_589_nm": 0.507, "abbe_number": null, "onset_of_direct_absorption_at_1_per_μm_eV": 1.9, "onset_above_band_gap_eV": 0.47, "onset_of_direct_absorption_at_10_per_μm_eV": 2.59, "direct_absorption_at_589_nm_per_μm": 1.8, "efficiency_of_an_ideal_solar_cell_0.5_μm_thick_by_direct_absorption_percent": 17.9}, "ground_state": {"method": "r²SCAN+rVV10", "program": "dft", "energy_above_hull_meV_per_atom": 66, "magnetic_order": "none"}, "notes_on_the_results": {"notes": ["Every transition is moved up by 0.34 eV, which makes the least direct gap 1.67 eV, as in HSE06. The band gap in HSE06 is 1.42 eV, and without phonons nothing is absorbed between the two.", "The transition across r²SCAN+rVV10's least direct gap, at Γ, is forbidden or nearly so: its Kane energy 2|p|²/m is under 0.01 eV. The first transition at that point whose mean Kane energy is 1 eV or more lies 0.07 eV higher.", "Some polarisation reaches 1 per μm at 1.76 eV, and at 2.26 eV all of them do, a spread of 0.50 eV. By axis, it is first reached at 2.26 eV across c and 1.76 eV along c.", "Up to 9 eV, the mean ε₂, smoothed by 0.1 eV, has peaks of 15 at 3.4 eV and 16 at 4.1 eV.", "Light of 589 nm lies above the direct gap, so the index there is the real part of a complex one, which we haven't tested and which can change fast with the wavelength. The mean index rises by 0.5585 from 656 to 486 nm, for an Abbe number of 4.7, which doesn't count, since the crystal absorbs at or near those wavelengths.", "Sunlight (AM1.5G) offers 31.9 mA/cm² above the band gap of 1.42 eV, of which a film 500 nm thick on a mirror, with no reflection at its front, absorbs 17.5 by direct transitions. With only the radiative loss of a perfect absorber with that gap, a film's efficiency would be 17.9%.", "The remaining notes are on the crystal's structure and ground state.", "At its size, the gap in r²SCAN+rVV10 is typically 20 to 40% too narrow, by our tests, and can be under half the real one."]}, "run_times": {"this_property": ["HSE06 single point with band energies (8 atoms, 4×4×4 k-mesh, bands at 2 k-points): 20 s on 16 vCPUs (AMD EPYC).", "r²SCAN+rVV10 single point with independent-particle optics (8 atoms, 72 k-points, 36-point k-mesh for the optics, 86 bands, k·p interpolation between the k-points): 23 s on 4 vCPUs (AMD EPYC).", "r²SCAN+rVV10 single point with independent-particle optics (8 atoms, 72 k-points, 1 k-point for the optics, 24 empty bands): 15 s on 4 vCPUs (AMD EPYC).", "Together these used 7.9 vCPU-minutes."]}}